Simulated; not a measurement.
{"formula": "SrAsSe2F", "space_group": "P4/nmm", "property": "Bader charges", "method": {"name": "r²SCAN+rVV10, with Bader's analysis of the density", "program": "our DFT code", "known_error": "In our tests on over 100 crystals, our DFT code's and VASP's mean charges of an element differed by 0.01 e in the median, and by about 0.3 e at most, in perchlorates, where our DFT code's match a calculation with all the electrons."}, "notes": ["Sites are numbered by element in the order of the structure's list, and are given only where an element's atoms differ by 0.05 e or more.", "A Bader charge is not an oxidation state: in a salt it's usually smaller, and in an alloy it also counts how the atoms share the space.", "Our own script averages the atoms' charges, and gives any maximum of the density on a bond between two like atoms of a non-metal or metalloid to those atoms."], "caution": "The crystal's structure or ground state is in some doubt; see the notes after the results.", "structure": {"origin_choice": 2, "cell": {"a": 3.935, "c": 14.116}, "sites": [["Sr", "2c", 0.25, 0.25, 0.1041], ["As", "2c", 0.25, 0.25, 0.6311], ["Se", "2c", 0.25, 0.25, 0.3962], ["Se", "2c", 0.25, 0.25, 0.7973], ["F", "2a", 0.75, 0.25, 0]], "relaxed_in": "r²SCAN+rVV10", "starting_structure": "a calculated one from the Alexandria database"}, "values": {"mean_charges_e": {"Sr": 1.6, "As": 0.63, "Se": -0.69, "F": -0.85}, "charges_of_unlike_sites_e": {"Se1": -0.46, "Se2": -0.91}, "mean_basin_volumes_Å3": {"Sr": 16.5, "As": 19.4, "Se": 30.0, "F": 13.3}}, "ground_state": {"method": "r²SCAN+rVV10", "program": "our DFT code", "energy_above_hull_meV_per_atom": 58, "magnetic_order": "none"}, "notes_on_the_results": {"notes": ["The remaining notes are on the crystal's structure and ground state.", "In r²SCAN+rVV10, a gap as narrow as this crystal's is often half the real one, or less."]}, "run_times": {"this_property": ["Our DFT code, r²SCAN+rVV10 single point with Bader charges (10 atoms, 196 k-points): 19 s on 4 vCPUs (AMD EPYC)."]}}